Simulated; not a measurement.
{"formula": "C3H5NO", "space_group": "P2_1/c", "property": "band gap", "method": {"name": "HSE06, without phonons or spin–orbit coupling, but for the values that name the coupling", "program": "dft", "known_error": "In our tests on crystals of molecules or rare-gas atoms, HSE06's gap was 2 to 4.6 eV narrower than our G₀W₀'s and 3.8 narrower than one measured band gap, though 0.3 above one edge of absorption."}, "notes": ["HSE06's band edges were sought on its k-mesh, at points where the ground state's bands lie at or near their edges, and where its own levels pointed to a narrower gap. So a place that symmetry doesn't fix is usually taken from those bands, and is only rough.", "Coordinates of k are in the reciprocal axes of the conventional cell."], "caution": "The crystal's structure or ground state is in some doubt; see the notes after the results.", "structure": {"cell": {"a": 8.14, "b": 5.559, "c": 9.705, "beta": 122.32}, "sites": [["C", "4e", 0.1409, 0.1566, 0.3809], ["C", "4e", 0.2135, 0.5151, 0.9937], ["C", "4e", 0.3258, 0.7187, 0.9867], ["H", "4e", 0.0578, 0.1948, 0.8851], ["H", "4e", 0.1641, 0.1527, 0.2807], ["H", "4e", 0.1939, 0.512, 0.096], ["H", "4e", 0.3776, 0.6509, 0.7045], ["H", "4e", 0.4826, 0.4872, 0.6146], ["O", "4e", 0.3475, 0.7524, 0.3698], ["N", "4e", 0.4011, 0.629, 0.6123]], "relaxed_in": "r²SCAN+rVV10", "starting_structure": "a measured one from the Crystallography Open Database"}, "values": {"band_gap_eV": 5.23, "gap_type": "indirect", "valence_top_at": "zone-boundary point k = (0.5, 0.5, 0)", "conduction_bottom_at": "near k = (0, 0.32, 0)", "least_direct_gap_eV": 5.29, "least_direct_gap_at": "zone-boundary point k = (0.5, 0.5, 0)", "band_gap_with_spin_orbit_eV": 5.24}, "ground_state": {"method": "r²SCAN+rVV10", "program": "dft", "energy_above_hull_meV_per_atom": 173, "band_gap_eV": 4.06, "magnetic_order": "none"}, "notes_on_the_results": {"notes": ["The gap with spin–orbit coupling is HSE06's, plus the 0.01 eV that the coupling adds to the gap in r²SCAN on this structure.", "The remaining notes are on the crystal's structure and ground state.", "Its volume ends 7% smaller than in the measured structure from which it began. The calculation leaves out thermal and zero-point expansion.", "Another structure of this formula, a measured one (COD 4500780) in space group P-1, made of separate C₆H₁₀O₂N₂ molecules, lies 58 meV per atom below the crystal."]}, "run_times": {"this_property": ["HSE06 single point with band energies (40 atoms, 18 k-points, bands at 8 k-points): 11 s on 16 vCPUs (AMD EPYC).", "r²SCAN single point (40 atoms, 24 k-points): 24 s on 4 vCPUs (Intel Xeon).", "r²SCAN single point (40 atoms, 120 k-points): 14 s on 16 vCPUs (Intel Xeon).", "r²SCAN single point with band energies, 3 runs (40 atoms, 24 k-points): from 8 s (bands at 9 k-points) to 14 s (bands at 71 k-points) on 16 vCPUs, summing to 31 s.", "r²SCAN+SOC single point with band energies (40 atoms, 24 k-points, with a search for the band edges over many further k-points): 41 s on 16 vCPUs (Intel Xeon).", "Together these used 27 vCPU-minutes.", "Of these, the runs added for a study of the band edges with spin–orbit coupling (methods run: r²SCAN, r²SCAN+SOC) used 25 vCPU-minutes.", "A calculation may also rest on runs that weren't added for it."]}}